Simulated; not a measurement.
{"formula": "TeSeO4", "space_group": "Cc", "property": "quasiparticle band gap", "method": {"name": "G₀W₀ from r²SCAN, without phonons or spin–orbit coupling, but for the values that name the coupling", "program": "dft", "known_error": "In our tests on 25 oxides such as SnO₂, CaO and LaAlO₃, G₀W₀ from r²SCAN missed 12 measured band gaps by 0.4 eV on average, either way, and lay 0.3 above 13 edges of absorption."}, "notes": ["For the gap with spin–orbit coupling, each band edge is moved as the coupling moves it in r²SCAN.", "Excitons absorb light below this gap: by some tens of meV in a covalent semiconductor, by up to several tenths of an eV in an oxide, and by 1 to 4 eV where molecular ions or separate groups, such as NO₂⁻ or VO₄³⁻, hold them.", "The DFT code gives the quasiparticle levels, and our own scripts extrapolate them in plane waves and k-points and interpolate them onto a denser mesh of k-points.", "Coordinates of k are in the reciprocal axes of the conventional cell."], "caution": "Some of these results are doubtful; see the notes after them.", "structure": {"cell": {"a": 8.078, "b": 12.558, "c": 4.462, "beta": 123.4}, "sites": [["Te", "4a", 0, 0.1107, 0], ["Se", "4a", 0.0014, 0.3777, 0.2583], ["O", "4a", 0.1881, 0.3902, 0.1809], ["O", "4a", 0.3146, 0.1068, 0.3123], ["O", "4a", 0.498, 0.4528, 0.885], ["O", "4a", 0.4988, 0.2544, 0.8238]], "relaxed_in": "r²SCAN", "starting_structure": "a measured one from the Crystallography Open Database"}, "values": {"band_gap_eV": 4.82, "gap_type": "indirect", "valence_top_at": "near k = (0.17, 0.5, −0.5)", "conduction_bottom_at": "near k = (0.13, 0.48, 0.37)", "least_direct_gap_eV": 4.93, "least_direct_gap_at": "near k = (0.06, 0.63, 0.39)", "numerical_error_eV": 0.09, "quasiparticle_weight_at_valence_top": 0.77, "quasiparticle_weight_at_conduction_bottom": 0.81, "gap_between_the_same_states_in_r²SCAN_eV": 3.41, "gap_between_the_same_states_with_bare_exchange_eV": 10.9, "band_gap_with_spin_orbit_eV": 4.69, "least_direct_gap_with_spin_orbit_eV": 4.81}, "ground_state": {"method": "r²SCAN", "program": "dft", "energy_above_hull_meV_per_atom": 0, "band_gap_eV": 3.41, "band_gap_with_spin_orbit_eV": 3.28, "magnetic_order": "none"}, "notes_on_the_results": {"notes": ["At their nearest, the two edges' k-points lie 0.24 Å⁻¹ apart.", "In r²SCAN the valence-band top is at a point near k = (0.17, 0.5, −0.5), where G₀W₀'s band is too near its own top to tell which is higher.", "In r²SCAN the conduction-band bottom is at a point near k = (0.13, 0.51, 0.37), where G₀W₀'s band is too near its own bottom to tell which is lower.", "On 36 k-points, with the screening and the empty bands cut off at 100 eV, G₀W₀'s gap is an unconverged 4.53 eV. Extrapolating the mesh, from 16 and 36 points, changes that by +0.01 eV. Extrapolating the basis, by runs with harder PAW files and cutoffs of up to 260 eV on a coarser mesh, and by a remainder that is fitted to higher cutoffs in small cells, changes it by +0.28 eV. An edge lies between the mesh's points, where the correction is interpolated. The numerical error is about ±0.09 eV, mostly from the basis.", "The remaining notes are on the crystal's structure and ground state.", "The crystal's structure is within 0.1 Å of space group Ima2.", "The crystal's relaxation began in space group P1 with 12 atoms in the primitive cell, and ended within 0.03 Å of the higher symmetry of space group Cc."]}, "run_times": {"this_property": ["G₀W₀@r²SCAN quasiparticle energies with their ground state, 4 runs (12 atoms): from 11 s (4 k-points, 485 bands, 100 eV screening cutoff) to 49 s (4 k-points, 965 bands, 165 eV screening cutoff) on 4 vCPUs (AMD EPYC), summing to 2.0 min.", "G₀W₀@r²SCAN quasiparticle energies with their ground state, 2 runs (12 atoms): 37 s (36 k-points, 485 bands, 100 eV screening cutoff) and 53 s (4 k-points, 1,854 bands, 260 eV screening cutoff) on 16 vCPUs (AMD EPYC).", "r²SCAN single point with band energies, 2 runs (12 atoms, 45 k-points): 13 s (bands at 21 k-points) and 18 s (bands at 5 k-points) on 4 vCPUs (AMD EPYC).", "r²SCAN+SOC single point with band energies (12 atoms, 45 k-points, with a search for the band edges over many further k-points): 35 s on 16 vCPUs (AMD EPYC).", "Together these used 44 vCPU-minutes."]}}